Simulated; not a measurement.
{"formula": "ScAl3C3", "space_group": "P6_3/mmc", "property": "point defect", "of": {"defect": "Mg on Al's site", "site": ["Al", "4f", "1/3", "2/3", 0.6295]}, "method": {"name": "r²SCAN supercell at one k-point, searched from several starting structures in PBEsol, corrected for its size, and set against HSE06's band edges", "program": "VASP 6.6.1, with our DFT code for the band edges and the permittivity, and pydefect 0.10.1 for the correction", "known_error": "Twenty-four acceptors' levels were 0.26 eV from measured ones on average, and mostly too deep; formation energies were 0.5 eV off for Schottky and Frenkel pairs, nearly all in halides, and a like calculation of neutral oxygen vacancies was 0.8 eV off."}, "notes": ["Only the nearest neighbours are listed, so longer bonds may be left out.", "The remaining notes are on the crystal's structure and ground state.", "In an intermetallic compound, boride, carbide or silicide of a transition metal, the gap in r²SCAN can be too wide as well as too narrow."], "values": {"host_band_gap_eV": 0.74, "stable_charges": [0, -1], "transition_levels": [{"charges": "0/-1", "above_valence_band_eV": 0.0, "below_conduction_band_eV": 0.74, "kind": "shallow acceptor"}], "formation_energy_with_fermi_level_at_valence_band_top_eV": {"0": 1.04, "-1": 1.04}, "formation_energy_with_fermi_level_in_mid_gap_eV": 0.67, "growth_for_these_energies": {"favours_the_defect": "most", "chemical_potentials_from_elements_at_0_K_eV": {"Mg": 0.0, "Al": -0.68}, "in_equilibrium_with": ["elemental C", "elemental Mg", "solid Sc₂Al₂C₃ from our own calculations"]}}, "structure": {"cell": {"a": 3.346, "c": 16.722}, "sites": [["Sc", "2a", 0, 0, 0], ["Al", "2c", "1/3", "2/3", 0.25], ["Al", "4f", "1/3", "2/3", 0.6295], ["C", "2d", "1/3", "2/3", 0.75], ["C", "4f", "1/3", "2/3", 0.0869]], "relaxed_in": "r²SCAN", "starting_structure": "a measured one from the Crystallography Open Database"}, "ground_state": {"method": "r²SCAN", "program": "our DFT code", "energy_above_hull_meV_per_atom": 0, "magnetic_order": "none"}, "notes_on_the_results": {"notes": ["Charges from +1 to −1 were calculated, in a supercell of 126 atoms whose images lie 10.0 Å apart. There, at one mean-value k-point, away from Γ, VASP relaxed seven defect structures with PBEsol, and then, with r²SCAN, the best at each charge that the defect held. A relaxation stops, often at its first step in the second functional, once it is predicted to gain under 4 meV more in the first or 8 meV in the second, and that gain is counted. One that runs out of steps may have up to 50 meV left. The size correction (after Kumagai and Oba) uses a static permittivity of 22 to over 200 by axis. Of two sites it is on the one that is lowest at a charge of −1, by 0.41 eV in PBEsol. Its other charges were started only there, and on another site its levels may differ.", "Aligned by the mean electrostatic potential, HSE06's valence-band top lies 0.35 eV below r²SCAN's, and its conduction-band bottom 0.10 eV above r²SCAN's, whose gap is 0.29 eV with the supercell's settings. Unless it is said below, a deep level stays put while those edges move, so its depth changes by that edge's shift.", "The level (0/−1) is shallow: no deeper state of its hole was found by a search that began in PBEsol, and a hydrogen-like model with a calculated band mass of 0.34 free-electron masses binds it by under 0.01 eV.", "At a charge of −1, it has 4 C at 2.08 to 2.21 Å, where Al had 4 C at 2.01 to 2.06 Å."]}, "run_times": {"this_property": ["Our DFT code, r²SCAN single point (14 atoms, 98 k-points): 6 s on 4 vCPUs (AMD EPYC).", "Our DFT code, HSE06 single point (14 atoms, 128 k-points): 22 s on 16 vCPUs (AMD EPYC).", "Our DFT code, r²SCAN single point with band energies (14 atoms, 162 k-points, bands at 4 k-points): 6 s on 4 vCPUs (AMD EPYC).", "Our DFT code, r²SCAN DFPT Γ-point phonons, permittivity and Born charges with their ground state (14 atoms, 128 k-points, 363-point k-mesh for the density and further k-points of its own for the field's response): 25 s on 16 vCPUs (AMD EPYC).", "Our DFT code, r²SCAN DFPT Γ-point phonons with their ground state (14 atoms, 507 k-points): 32 s on 16 vCPUs (AMD EPYC).", "pydefect, finite-size charge corrections, 7 runs: 3 to 6 s each on 4 vCPUs (AMD EPYC), summing to 30 s.", "Its runs, timed or not, include those on the perfect crystal, and any on an element, but not those behind its hull of competing phases."]}}